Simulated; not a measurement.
{"formula": "NaC2O2", "space_group": "P2_1/c", "property": "lattice thermal conductivity", "of": {"temperature_K": 600}, "method": {"name": "the phonons' Boltzmann equation with three-phonon, four-phonon and isotope scattering, and wave-like tunnelling between branches, on forces from r²SCAN", "program": "The DFT code, phono3py 4.13 and FourPhonon 1.3, with our own scripts for the force constants", "known_error": "In our tests near 300 K, some in PBEsol, crystals that were too anharmonic for this method or had imaginary modes came out at 0.3 to 4 times the measured value."}, "notes": ["The crystal is taken as perfectly ordered, and any mixing of its elements on one kind of site, as in a solid solution, would usually lower the conductivity, and greatly if their masses differ widely.", "An element's sites are numbered in the order in which the structure lists them.", "Wavevectors q are in the reciprocal axes of the conventional cell.", "The remaining notes are on the crystal's structure and ground state.", "The gap in r²SCAN is typically 20 to 30% too narrow, by our tests."], "caution": "Some of these results are doubtful; see the notes after them.", "values": {"conductivity_W_per_m_K": null}, "structure": {"cell": {"a": 3.476, "b": 6.79, "c": 10.266, "beta": 91.38}, "sites": [["Na", "4e", 0.2098, 0.0614, 0.3492], ["C", "4e", 0.3884, 0.6418, 0.4999], ["C", "4e", 0.4009, 0.0193, 0.9047], ["O", "4e", 0.2595, 0.6865, 0.0048], ["O", "4e", 0.2846, 0.0507, 0.79]], "relaxed_in": "r²SCAN", "starting_structure": "a calculated one from the Materials Project"}, "ground_state": {"method": "r²SCAN", "program": "dft", "energy_above_hull_meV_per_atom": 265, "magnetic_order": "none"}, "notes_on_the_results": {"notes": ["The conductivity isn't settled, since the calculation gives its phonons a mean width of 12.0% of their frequencies, which is too wide for the method, whose limit is 8%. That width may be the method's error, since the crystal has stiff bonds, with phonons up to 1820 cm⁻¹, and where such bonds swing, as in a molecular ion, this method can overstate four-phonon scattering. Without four-phonon scattering, whose calculated rates are unsure once they are so high, the mean width would be 5.5%. The fitted force constants give no imaginary phonon.", "The solution itself came to 0.93 W/(m K), as a mean over directions. That and the figures below may be far off, and count as no values. In our tests, crystals that were too anharmonic mostly came out at 0.4 to 0.9 times their measured conductivities, but CuI at 4 times. The force constants were fitted to the forces in 70 randomly displaced supercells, with Born charges found by perturbation theory with r²SCAN.", "By direction, the solution came to 0.83 W/(m K) along a, 1.00 along b and 0.96 along c, and its principal values are 0.72, 1.00 and 1.09. The lowest lies 34° from a.", "The heat capacity is 2.77 MJ/(m³ K). In displacements as large as classical thermal motion's, the cubic forces are 19% of the harmonic ones. The strongest bonds set that figure, which says little of a loosely held atom. Over all the modes, most of which carry little heat, the phonons' widths are on average 12.0% of their frequencies, and would be 5.5% without four-phonon scattering. Four-phonon collisions make 33% of the scattering of those that carry the heat.", "Half of the heat is carried by phonons below 53 cm⁻¹, and nine tenths below 175, in a spectrum that reaches 1820 and whose widest gap runs from 1109 to 1517. Half is carried by free paths of over 3.0 nm, in modes that hold 0.85% of the heat capacity. Half is carried by phonons that are faster than 2.6 km/s, and half by those that live longer than 1.1 ps. These medians follow whichever modes still carry the heat, so more scattering can raise them.", "By frequency, in steps of 50 cm⁻¹ from zero, the shares of the heat are 45, 32, 11, 3, 2, 1 and 1%, with 4% above 350. By branch, counted from the lowest at each wavevector, the first 6 carry 24, 26, 19, 5, 4 and 2%, and the other 54 together 22%.", "These are the 8 modes with the largest shares of the heat on this mesh of 455 wavevectors, each with its number of equivalent wavevectors, its frequency, speed and lifetime, and their joint share: branch 3 at q = (1/13, 0, 0), ×2, 34 cm⁻¹, 4.6 km/s, 5.7 ps, 4.1%; branch 2 at q = (0, 1/7, 1/5), ×4, 31 cm⁻¹, 3.0 km/s, 4.8 ps, 2.4%; branch 1 at q = (0, 0, 1/5), ×2, 18 cm⁻¹, 2.9 km/s, 9.0 ps, 2.1%; branch 3 at q = (1/13, 1/7, 0), ×4, 52 cm⁻¹, 4.7 km/s, 1.5 ps, 1.9%; branch 1 at q = (0, 1/7, 1/5), ×4, 27 cm⁻¹, 2.8 km/s, 4.5 ps, 1.9%; branch 3 at q = (0, 0, 1/5), ×2, 34 cm⁻¹, 5.3 km/s, 2.2 ps, 1.8%; branch 2 at q = (0, 1/7, 0), ×2, 22 cm⁻¹, 3.1 km/s, 5.6 ps, 1.7%; branch 3 at q = (0, 1/7, 0), ×2, 39 cm⁻¹, 5.2 km/s, 1.9 ps, 1.6%. The modes nearest Γ also stand for the longer waves that the mesh misses, so their shares, and those of the lowest frequencies, depend on the mesh. The four-phonon rates are sampled at random, so the lifetime and share of a mode that is scattered mostly that way can be far off.", "It would be 47% higher without four-phonon scattering, the same with one isotope of each element, and the same by relaxation times, which treat every collision as resisting the flow. Tunnelling between modes gives 52% of it, or 0.49 W/(m K), which is left out of the shares of the heat above. Our own correction for the longest sound waves, which phono3py's mesh samples poorly, gives 7% of the conductivity. In grains of 100 nm, whose walls scatter every phonon, it is 0.91 W/(m K), or 98% as much. That includes 0.49 W/(m K) of tunnelling, which was calculated again with the walls' scattering added to the modes' widths. Of the heat in those grains, tunnelling aside, half is carried below 57 cm⁻¹ and nine tenths below 183, and the lowest three branches carry 66%. With tunnelling, the conductivity within such a grain is 0.80 W/(m K) along a, 0.98 along b and 0.94 along c. Tunnelling isn't calculated again for the mean values without four-phonon scattering and with one isotope of each element, but is held at 0.49 W/(m K).", "By the fitted force constants, the lowest optical mode at Γ is 79 cm⁻¹, moving the atoms mostly along b, with 40% of its kinetic energy on O (27% on O1 and 13% on O2), 35% on C (19% on C1 and 16% on C2) and 24% on Na; and the lowest mode of the waves that double the cell, at q = (0, 0, 1/2), is 43 cm⁻¹, with 43% of its kinetic energy on O (24% on O2 and 19% on O1), 29% on C (15% on C2 and 14% on C1) and 28% on Na. A mode can be low because its atoms are heavy, so these shares needn't show which atom is held most loosely.", "At 600 K its phonons are strongly damped. Heat then also shifts their frequencies, which is left out, and can change the value by a third or more. The widths and the four-phonon share may be too high, and the conductivity too low, since the crystal has stiff bonds, with phonons up to 1820 cm⁻¹, and where such bonds swing, as in a molecular ion, this method can overstate four-phonon scattering.", "A separate calculation of its harmonic spectrum, by frozen waves, found no imaginary mode at its own wavevectors."]}, "run_times": {"this_property": ["Drawing of randomly displaced supercells: 2 s on 4 vCPUs (Intel Xeon).", "r²SCAN single point, 70 runs: from 3 s (80 atoms, 4 k-points) to 22 s (80 atoms, 8 k-points) on 16 vCPUs, summing to 11 min.", "r²SCAN single point, 4 runs (60 atoms, 4 k-points): 16 to 18 s each on 4 vCPUs (Intel Xeon), summing to 66 s.", "r²SCAN DFPT permittivity and Born charges with their ground state (20 atoms, 60 k-points, further k-points of its own for the field's response): 14 s on 16 vCPUs (Intel Xeon).", "phono3py and FourPhonon, phonon Boltzmann transport with three-phonon scattering and randomly sampled four-phonon processes, after a fit of force constants to given forces (20 atoms, 455 three-phonon q-points): 6.7 min on 16 vCPUs (AMD EPYC).", "Together these used 4.9 vCPU-hours."]}}